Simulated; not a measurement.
{"formula": "Pb4SnS5", "space_group": "I4/mmm", "property": "effective masses", "method": {"name": "r²SCAN+rVV10 without spin–orbit coupling or phonons, as the bare bands' conductivity masses, averaged over each edge's carriers at 300 K", "program": "The DFT code and BoltzTraP2 26.3.1", "known_error": "In our tests on two lead chalcogenides, of whose gaps spin–orbit coupling takes much, masses without it were about four times the measured ones or more."}, "notes": ["A carrier's mass is the harmonic mean over directions.", "The distance to the next band is the least at one k-point, among the states within 0.1 eV of the edge.", "Coordinates of k are in the reciprocal axes of the conventional cell.", "The remaining notes are on the crystal's structure and ground state.", "The ground state's two gaps alone don't show whether spin–orbit coupling has inverted the bands.", "Without spin–orbit coupling, the gap in r²SCAN+rVV10 of a compound of Pb, Bi or Po can be far wider than the real one, as it is in PbTe and Bi₂Te₃."], "caution": "Some of these results are doubtful; see the notes after them.", "values": {"electron_mass_mₑ": 0.17, "electron_masses_by_direction_mₑ": {"in the ab plane": 0.17, "along c": 0.16}, "electron_density_of_states_mass_mₑ": 0.39, "effective_density_of_conduction_states_at_300_K_per_cm3": 6.2e+18, "conduction_bottom_at": "zone-boundary point k = (0.5, 0, 0.5)", "distance_to_the_next_conduction_band_eV": 0.21, "hole_mass_mₑ": 0.16, "hole_masses_by_direction_mₑ": {"in the ab plane": 0.14, "along c": 0.23}, "hole_density_of_states_mass_mₑ": 0.35, "effective_density_of_valence_states_at_300_K_per_cm3": 5.1e+18, "valence_top_at": "zone-boundary point k = (0.5, 0, 0.5)", "distance_to_the_next_valence_band_eV": 0.57}, "structure": {"cell": {"a": 4.181, "c": 29.56}, "sites": [["Pb", "4e", 0, 0, 0.1997], ["Pb", "4e", 0, 0, 0.4008], ["Sn", "2a", 0, 0, 0], ["S", "2b", 0, 0, 0.5], ["S", "4e", 0, 0, 0.0977], ["S", "4e", 0, 0, 0.2995]], "relaxed_in": "r²SCAN+rVV10", "starting_structure": "a calculated one from the Materials Project"}, "ground_state": {"method": "r²SCAN+rVV10", "program": "dft", "energy_above_hull_meV_per_atom": 22, "magnetic_order": "none"}, "notes_on_the_results": {"notes": ["Spin–orbit coupling, which is left out, takes much of HSE06's gap, so the real masses may be far from these, and even several times lighter.", "With spin–orbit coupling HSE06 leaves little or no gap, so the real crystal may be a semimetal without these band edges."]}, "run_times": {"this_property": ["r²SCAN+rVV10 single point with band energies (10 atoms, 128 k-points, bands at 30 k-points): 19 s on 4 vCPUs (Intel Xeon).", "r²SCAN+rVV10 single point with band energies, 5 runs (10 atoms, 128 k-points): from 6 s (bands at 65 k-points) to 36 s (bands at 320 k-points) on 16 vCPUs, summing to 83 s.", "BoltzTraP2, band interpolation and Boltzmann transport (10 atoms, 4 bands, 411 irreducible k-points): 9 s on 4 vCPUs (AMD EPYC).", "Together these used 24 vCPU-minutes."]}}